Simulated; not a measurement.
{"formula": "Ti3Pt4Bi2Sb2", "space_group": "I-42m", "property": "surface energy and band edges", "of": {"face": "(0 0 1)", "terminations": ["half a plane of Pt, with Sb at 1.19 Å beneath it as cut", "half a plane of Pt, with TiBi2 at 1.68 Å beneath it as cut"]}, "method": {"name": "r²SCAN on a slab, with HSE06 for the band edges that are marked so", "program": "dft", "known_error": "In our tests on ten faces, ionisation energies were on average 0.4 eV off in HSE06 and 0.8 in r²SCAN, and up to 1.1 and 1.7 too low (MgO), and seven faces' affinities 0.3 and 0.4 eV off on average, and up to 0.9 and 1.2; the surface energy is untested."}, "notes": ["The band edges given are the crystal's own.", "The surface stress is rough: in our test on one face of a metal, it went from 0.8 to 1.9 N/m with the mesh and the thickness.", "The cut leaves half of one plane on each side, and a face that ends in a whole plane can have very different values.", "The slab's two sides differ, so its energy and stress are their means, and any pair of numbers is in the order of the terminations.", "The slab is bare and stoichiometric. A learned potential (PET-OMat) chose its cut and starting positions, from which r²SCAN relaxed it, with its middle held. A reconstruction may have been missed."], "caution": "Some of these results are doubtful; see the notes after them.", "structure": {"cell": {"a": 6.258, "c": 12.417}, "sites": [["Ti", "2a", 0, 0, 0], ["Ti", "4d", 0, 0.5, 0.25], ["Pt", "8i", 0.2304, 0.2304, 0.1356], ["Bi", "4c", 0, 0.5, 0], ["Sb", "4e", 0, 0, 0.2688]], "relaxed_in": "r²SCAN", "starting_structure": "a calculated one from the Open Quantum Materials Database", "slab": {"atoms": 66, "thickness_A": 18.6, "surface_cell": {"a": 6.26, "b": 12.52, "gamma": 90.0}}}, "values": {"mean_surface_energy_J_per_m2": 1.39, "ionisation_energy_eV": [4.46, 4.66], "electron_affinity_eV": [3.76, 3.97], "ionisation_energy_hse06_eV": [4.54, 4.8], "electron_affinity_hse06_eV": [3.58, 3.84], "work_function_eV": [4.31, 4.51], "mean_tensile_surface_stress_averaged_over_directions_N_per_m": 1.1, "outer_atoms_move_out_from_slab_middle_A": [{"Pt": -0.37}, {"Pt": -0.73}]}, "ground_state": {"method": "r²SCAN", "program": "dft", "energy_above_hull_meV_per_atom": 16, "magnetic_order": "none"}, "notes_on_the_results": {"notes": ["The slab has no gap, because its faces have states of their own or charge passes between them. Moments or a larger reconstruction could open a gap and lower the energy.", "HSE06 was run on a mesh that is coarse for a slab with no gap, so its band edges are less sure.", "The cut breaks 7.7 Ti–Pt (2.64 Å), 5.1 Pt–Bi (2.79 Å), 5.1 Pt–Sb (2.63 to 2.67 Å), 5.1 Ti–Bi (3.10 Å) and 2.6 Ti–Sb (3.34 Å) bonds per nm², for the two new faces together.", "The values leave out spin–orbit coupling, which takes the crystal's gap from 0.70 to 0.66 eV, and can move both band edges.", "Another cut of this face gives 1.46 J/m².", "Another cut of this face, which the learned potential puts about as low or lower, wasn't calculated to the end or failed a check.", "The remaining notes are on the crystal's structure and ground state.", "Without spin–orbit coupling, a narrow gap in r²SCAN of a compound of Sb, Te, Hg or Tl can be too wide as well as too narrow."]}, "run_times": {"this_property": ["The learned potential PET-OMat, first guess at the structure, which DFT may not use (11 atoms): 13 s on 4 vCPUs (AMD EPYC).", "The learned potential PET-OMat, screening and relaxations of candidate slabs, 3 runs (at most 128 atoms): from 35 s (1 face) to 4.8 min (12 faces) on 16 vCPUs, summing to 6.7 min.", "r²SCAN single point, 32 runs: from 24 s (22 atoms, 12 k-points, cell with vacuum) to 10 min (66 atoms, 45 k-points, cell with vacuum) on 16 vCPUs (Intel Xeon), summing to 67 min.", "r²SCAN single point, 5 runs: from 26 s (11 atoms, 128 k-points) to 98 s (22 atoms, 105 k-points) on 4 vCPUs (Intel Xeon), summing to 4.7 min.", "r²SCAN relaxation in a fixed cell, 16 runs (cell with vacuum): from 44 s (22 atoms, 12 k-points, 6 steps) to 6.5 min (66 atoms, 18 k-points, 4 steps) on 16 vCPUs (Intel Xeon), summing to 39 min.", "HSE06 single point with band energies (11 atoms, 75 k-points, bands at 6 k-points): 65 s on 16 vCPUs (Intel Xeon).", "r²SCAN single point with band energies (11 atoms, 75 k-points, bands at 1 k-point): 15 s on 4 vCPUs (Intel Xeon).", "r²SCAN single point with band energies, 3 runs (66 atoms, cell with vacuum): from 4.7 min (15 k-points, bands at 14 k-points) to 10 min (45 k-points, bands at 17 k-points) on 16 vCPUs (Intel Xeon), summing to 20 min.", "HSE06 single point, 6 runs (cell with vacuum): from 3.5 min (22 atoms, 12 k-points) to 12 min (44 atoms, 8 k-points) on 16 vCPUs (Intel Xeon), summing to 51 min.", "Together these used 50 vCPU-hours.", "These runs were for 7 cuts of its faces together."]}}